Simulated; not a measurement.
{"formula": "CaRhAl", "space_group": "Pbcm", "property": "Bader charges", "method": {"name": "r²SCAN, with Bader's analysis of the density", "program": "our DFT code", "known_error": "In our tests on over 100 crystals, our DFT code's and VASP's mean charges of an element differed by 0.01 e in the median, and by about 0.3 e at most, in perchlorates, where our DFT code's match a calculation with all the electrons."}, "notes": ["A Bader charge is not an oxidation state: in a salt it's usually smaller, and in an alloy it also counts how the atoms share the space.", "Our own script averages the atoms' charges, and gives any maximum of the density on a bond between two like atoms of a non-metal or metalloid to those atoms.", "Electrons between the atoms, as in an electride, count as an atom's unless the density has a maximum there."], "structure": {"cell": {"a": 5.744, "b": 7.456, "c": 5.661}, "sites": [["Ca", "4d", 0.134, 0.1002, 0.25], ["Rh", "4d", 0.3775, 0.4808, 0.25], ["Al", "4c", 0.6004, 0.25, 0]], "relaxed_in": "r²SCAN", "starting_structure": "a calculated one, made by putting other elements into a structure from the Materials Project or the Crystallography Open Database and relaxing it with the learned potential PET-OMat"}, "values": {"mean_charges_e": {"Ca": 1.33, "Rh": -2.65, "Al": 1.32}, "mean_basin_volumes_Å3": {"Ca": 14.8, "Rh": 33.6, "Al": 12.2}}, "ground_state": {"method": "r²SCAN", "program": "our DFT code", "energy_above_hull_meV_per_atom": 55, "magnetic_order": "none"}, "run_times": {"this_property": ["Our DFT code, r²SCAN single point with Bader charges (12 atoms, 360 k-points): 41 s on 4 vCPUs (AMD EPYC)."]}}